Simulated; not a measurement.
{"formula": "RbTiO(PO4)", "space_group": "Pna2_1", "property": "point defect", "of": {"defect": "Cl on O's site", "site": ["O", "4a", 0.2227, 0.5511, 0.6837]}, "method": {"name": "r²SCAN supercell at one k-point, searched from several starting structures in PBEsol, corrected for its size, and set against HSE06's band edges", "program": "VASP 6.6.1, with our DFT code for the band edges and the permittivity, and pydefect 0.10.1 for the correction"}, "notes": ["The remaining notes are on the crystal's structure and ground state.", "In a wide-gap oxide of Ti, V, Nb, Ta, Mo or W, the gap in r²SCAN is typically 0 to 15% below the measured edge of absorption, by our tests."], "caution": "Some of these results are doubtful; see the notes after them.", "structure": {"cell": {"a": 12.981, "b": 6.525, "c": 10.551}, "sites": [["Rb", "4a", 0.1064, 0.1912, 0], ["Rb", "4a", 0.1165, 0.7828, 0.2487], ["Ti", "4a", 0.1287, 0.4986, 0.5675], ["Ti", "4a", 0.2466, 0.7622, 0.817], ["P", "4a", 0.0004, 0.3351, 0.3123], ["P", "4a", 0.1799, 0.0029, 0.5602], ["O", "4a", 0.0138, 0.4804, 0.4244], ["O", "4a", 0.0139, 0.5388, 0.6894], ["O", "4a", 0.095, 0.8035, 0.8337], ["O", "4a", 0.0978, 0.203, 0.292], ["O", "4a", 0.1133, 0.1922, 0.5887], ["O", "4a", 0.1141, 0.8136, 0.5301], ["O", "4a", 0.2208, 0.4589, 0.4306], ["O", "4a", 0.2227, 0.5511, 0.6837], ["O", "4a", 0.249, 0.4596, 0.1742], ["O", "4a", 0.2488, 0.5438, 0.9449]], "relaxed_in": "r²SCAN", "starting_structure": "a measured one from the Crystallography Open Database"}, "values": {"host_band_gap_eV": 4.79, "stable_charges": [1, 0], "transition_levels": [{"charges": "+1/0", "above_valence_band_eV": 3.87, "below_conduction_band_eV": 0.92}], "formation_energy_with_fermi_level_at_valence_band_top_eV": {"+1": -2.5, "0": 1.37, "-1": 6.94}, "formation_energy_with_fermi_level_in_mid_gap_eV": -0.1, "growth_for_these_energies": {"favours_the_defect": "most", "chemical_potentials_from_elements_at_0_K_eV": {"Cl": -2.1, "O": -3.41}, "in_equilibrium_with": ["solid RbCl from the Materials Project", "solid TiO₂ from the Materials Project", "solid Rb₂Ti₂(PO₄)₃ from the Materials Project"]}, "unpaired_electrons": {"+1": 0, "0": 1}, "capture_of_a_carrier": {"charge_before": 0, "captures": "hole", "zero_phonon_line_eV": 3.87, "relaxation_energy_eV": 0.88, "mean_phonon_energy_meV": 92, "huang_rhys_factor": 9.5, "classical_barrier_to_nonradiative_capture_eV": 2.54, "emission_peak_if_radiative_eV": 2.99, "emission_width_at_300_K_eV": 0.69}}, "ground_state": {"method": "r²SCAN", "program": "our DFT code", "energy_above_hull_meV_per_atom": 0, "magnetic_order": "none"}, "notes_on_the_results": {"notes": ["Charges from +1 to −1 were calculated, in a supercell of 128 atoms whose images lie 12.4 Å apart. There, at one mean-value k-point, away from Γ, VASP relaxed 13 defect structures with PBEsol, and then, with r²SCAN, the best at each charge that the defect held. A relaxation stops, often at its first step in the second functional, once it is predicted to gain under 4 meV more in the first or 8 meV in the second, and that gain is counted. One that runs out of steps may have up to 50 meV left. The size correction (after Kumagai and Oba) uses a static permittivity of 13 to 28 by axis. Of three sites it is on the one that is lowest at a charge of +1, by 1.09 and 1.33 eV in PBEsol. Its other charges were started only there, and on another site its levels may differ. Of the ten sites that O has, only three were calculated.", "Aligned by the mean electrostatic potential, HSE06's valence-band top lies 0.77 eV below r²SCAN's, and its conduction-band bottom 0.50 eV above r²SCAN's, whose gap is 3.52 eV with the supercell's settings. Unless it is said below, a deep level stays put while those edges move, so its depth changes by that edge's shift.", "At a charge of +1, it has 2 Ti at 2.38 to 2.51 Å, 2 O at 2.84 to 2.89 Å and 2 Rb at 2.95 to 3.39 Å, where O had 2 Ti at 1.76 to 1.99 Å, 2 O at 2.78 to 2.92 Å and 2 Rb at 2.81 to 3.08 Å, and lies 0.7 Å off the site, and one Rb atom has moved 0.9 Å away from the defect's site. At a charge of 0, with one unpaired electron and 76% of the atoms' spin on one Ti, it has 2 Ti at 2.39 to 2.49 Å, 1 O at 2.83 Å and 1 Rb at 2.93 Å, where O had 2 Ti at 1.76 to 1.99 Å, 1 O at 2.78 Å and 1 Rb at 2.81 Å, and lies 0.8 Å off the site, and one Rb atom has moved 0.9 Å away from the defect's site.", "At a charge of 0 the defect can capture a hole from the valence-band top, which frees 3.87 eV. The atoms then move, by 2.0 amu^½ Å in mass-weighted distance, and give 0.88 eV to phonons, so the emission peaks at 2.99 eV. Of that relaxation, 0.35 eV is the correction for the cell's size, mostly for the ions' polarisation beyond it. The motion and its forces are only those within the cell. By the forces that set off that motion, the phonons' mean energy is 92 meV, and so the Huang–Rhys factor is 9.5. That makes the band 0.67 eV wide at half its height in the cold, and 0.69 eV at 300 K. The two states' parabolas cross 2.5 eV up, which is the classical barrier to capture without light. Any error in HSE06's gap passes into these energies. Stiff modes rule the phonons' mean energy, so the Huang–Rhys factor is a lower bound. The hole is taken from its band's edge, though by this method it first traps itself in this crystal, by 0.91 eV, which would lower the zero-phonon line by as much. In our tests in GaN, this method's emission peaks were 0.15 to 0.9 eV too low.", "At a charge of −1 the extra electrons spread widely from each of the search's usual starting structures that settled in PBEsol, whose conduction band lies too low. A DX centre isn't ruled out.", "Cl₂ and O₂ are taken as no richer than at 1000 K and 1 bar, and all else is at 0 K. With the Fermi level less than 2.50 eV above the valence-band top its energy is below zero, so it would form until it had pushed the Fermi level back.", "At a charge of −1, where it isn't stable, the last carriers may be the band's own, which only so small a cell holds near the defect. Only the nearest neighbours are listed, so longer bonds may be left out. In such a compound of Ti, HSE06's gap may be too wide as well as too narrow, and the levels' depths err with it. The edges' error also passes into the formation energies of charged states, and of those with a shallow or localised carrier."], "on_the_method": {"known_error": "Twenty donors' levels were 0.15 eV from measured ones on average, but the seven deeper than 0.1 eV were 0.4 off and the worst 1.4; formation energies were 0.5 eV off for Schottky and Frenkel pairs, nearly all in halides, and a like calculation of neutral oxygen vacancies was 0.8 eV off."}}, "run_times": {"this_property": ["Our DFT code, r²SCAN single point (64 atoms, 12 k-points): 22 s on 4 vCPUs (AMD EPYC).", "Our DFT code, HSE06 single point (64 atoms, 8 k-points): 4.4 min on 32 vCPUs (Intel Xeon).", "Our DFT code, r²SCAN single point with band energies (64 atoms, 45 k-points, bands at 4 k-points): 23 s on 16 vCPUs (AMD EPYC).", "Our DFT code, r²SCAN DFPT Γ-point phonons, permittivity and Born charges with their ground state (64 atoms, 12 k-points, further k-points of its own for the field's response): 13 min on 16 vCPUs (Intel Xeon).", "pydefect, finite-size charge corrections, 15 runs: 2 to 5 s each on 4 vCPUs, summing to 37 s.", "Its runs, timed or not, include those on the perfect crystal, and any on an element, but not those behind its hull of competing phases."]}}